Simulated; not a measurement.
{"reaction": "SbH2(OH) → SbH + H2O", "what": "Reductive elimination of H–OH from dihydrido(hydroxo)antimony, in the gas", "ligands": {"OH": "hydroxo"}, "about": "Each species is calculated as one uncharged molecule in vacuum, in its lowest form found, whatever its form in a real solid, liquid or vapour. Molecules are chosen to fill series, and some have never been made.", "series": ["Reductive elimination of H–OH from MH2(OH), in the gas", "Reductive elimination of H–X from SbH2X, in the gas"], "method": {"program": "Our DFT code, in Gaussian basis sets, with all electrons and scalar relativity (X2C).", "structures": "Shapes, conformers and spins were searched with the learned potential OrbMol-v2. The lowest few of each spin were then relaxed in PBE0-D3(BJ), which also gave the harmonic vibrations. That used x2c-TZVPPall on C and H, and the energies' basis on other atoms.", "energies": "Single points on those structures, each with a search for lower electronic states, in x2c-TZVPPall (quadruple zeta from K on) with added diffuse functions, and with no counterpoise correction. Open shells are unrestricted, and so is a singlet where that lowers it. Each species has the spin that is lowest in ωB97M-V, which is the main method. ωB97M(2) is a double hybrid.", "CCSD(T)": "On restricted Hartree–Fock orbitals, in x2c-TZVPPall, plus MP2's change on going to x2c-QZVPPall with added diffuse functions. Hf to Hg instead have cc-pwCVTZ-PP and cc-pwCVQZ-PP, with core potentials. The valence is correlated, with any shells just under it, and the rest is frozen. It isn't extrapolated to a complete basis.", "ωB97M-V in PySCF": "A repeat in a second code, PySCF, on the same structures, in def2-TZVPPD, which has core potentials beyond Kr and otherwise no relativity.", "thermal_terms": "An ideal gas at 1 bar, of rigid rotors with PBE0-D3(BJ)'s unscaled harmonic vibrations. The entropy of modes under about 100 cm⁻¹ is damped by Grimme's formula. Only one conformer counts, so entropies and free energies of floppy molecules are rough. All the methods share these terms, and the spin–orbit shift.", "charges_and_bond_orders": "Intrinsic charges and spin populations come from our DFT code's own form of intrinsic atomic orbitals, and bond orders are Wiberg–Mayer indices in similar orbitals.", "spin_orbit_coupling": "Its shift is that of self-consistent two-component PBE0, in a triple-zeta basis with spin–orbit core potentials on heavy atoms. A light degenerate radical has its first-order lowering instead, and a free F, Cl or Br atom has its hydride's shift plus that lowering (an atom's from our DFT code's built-in PBE atom)."}, "check_against_measurements": "This reaction counts as unchecked, as the check had too few cases like it. On 16 measured enthalpies of reductive elimination (of H2, CH4, SiH4 or a halogen, mostly from groups 13 and 14), ωB97M-V is off by a mean of 11 kJ/mol (3.7%), and passes the marks that were set beforehand.", "check_of_the_search": "Of 139 random reactions that were searched again, with 2.5 times the effort and other random starts, 0 of 263 species and 2 of 32 saddles came out over 4 kJ/mol lower. The largest fall in a barrier was 41 kJ/mol (13%). The reaction enthalpies moved by a mean of 0.1 kJ/mol (0.04%). That leaves out 1 whose repeat hadn't ended.", "products_less_reactants": {"enthalpy_at_298_K_kJ_per_mol": {"ωB97M-V": 85.0, "PBE0-D3(BJ)": 83.7, "r²SCAN-D4": 86.5, "ωB97M(2)": 89.5, "CCSD(T)": 78.8, "ωB97M-V in PySCF": 82.2}, "agreement": "The 6 values agree on its sign. They span 11 kJ/mol, or 13% of ωB97M-V's.", "its_parts_kJ_per_mol": {"ωB97M-V electronic energy": 84.1, "spin–orbit shift": -4.4, "PBE0-D3(BJ) zero-point energy": -1.7, "heating to 298 K": 7.0}, "PBE0-D3(BJ)_entropy_at_298_K_J_per_mol_K": 126, "ωB97M-V_Gibbs_energy_at_1_bar_kJ_per_mol": {"298 K": 47, "500 K": 22, "700 K": -4}, "D3(BJ)_dispersion's_part_of_PBE0's_value_kJ_per_mol": 3.9}, "barrier": {"path": "One step, in the reactant's spin, in which a hydrogen moves from the centre to the ligand, which leaves. No other mechanism was searched, and one may be faster. No saddle in the product's spin was searched, nor the crossing to it, so the real rate may be higher or lower by powers of ten.", "search": "It's the lowest found in 16 tries with the learned potential OrbMol-v2, refined in PBE0-D3(BJ). It was followed downhill to both sides in PBE0-D3(BJ) too.", "check_against_measurements": "This reaction counts as unchecked, as the check had too few cases like it. A check on 9 measured activation energies (of β-hydride elimination from alkyls of B, Al and Ga, and of the decay of SiH4, Si2H6 and GeH4) missed its marks, as only 5 gave a saddle in PBE0. With ωB97M-V added for such saddles, 9 of the same cases give one, and ωB97M-V is off by a mean of 10 kJ/mol (6.3%), and most on Si2H6, whose saddle lies under its products. Its changes between like molecules are 83% off, and too few are clear for a verdict.", "notes": ["The saddle is a singlet, and leads to products of that spin or to their complex. Reaching the triplet product needs a change of spin, and a saddle in that spin may lie lower."], "from_the_separate_reactants_to_the_saddle_without_tunnelling": {"enthalpy_at_298_K_kJ_per_mol": {"ωB97M-V": 205.2, "PBE0-D3(BJ)": 195.7, "r²SCAN-D4": 190.5, "ωB97M(2)": 204.7, "CCSD(T)": 199.6, "ωB97M-V in PySCF": 204.8}, "agreement": "The 6 values agree on its sign. They span 15 kJ/mol, or 7% of ωB97M-V's.", "its_parts_kJ_per_mol": {"ωB97M-V electronic energy": 213.1, "spin–orbit shift": -2.1, "PBE0-D3(BJ) zero-point energy": -5.3, "heating to 298 K": -0.4}, "PBE0-D3(BJ)_entropy_at_298_K_J_per_mol_K": 4, "ωB97M-V_Gibbs_energy_at_1_bar_kJ_per_mol": {"298 K": 204, "500 K": 203, "700 K": 203}, "D3(BJ)_dispersion's_part_of_PBE0's_value_kJ_per_mol": 0.0}, "saddle_in_PBE0-D3(BJ)": {"imaginary_wavenumber_cm⁻¹": 1503, "breaking": [{"bond": "Sb–H", "length_Å": 1.813, "order": 0.67}, {"bond": "Sb–O", "length_Å": 2.198, "order": 0.72}], "forming": [{"bond": "O–H", "length_Å": 1.359, "order": 0.29}], "moving_hydrogen's_intrinsic_charge_e": 0.19, "centre's_intrinsic_charge_e": 0.29, "atoms_Å": "Sb 0.000 0.000 0.000; H -1.055 -1.214 0.600; H -1.330 1.224 0.147; O -0.843 1.480 1.389; H -1.422 1.027 2.011"}}, "rates": {"method": "Transition-state theory for this one path, with no tunnelling or recrossing. It's capped where the step or its reverse would outrun the collisions of hard spheres 5 Å across. No saddle in the product's spin was searched, nor the crossing to it, so the real rate may be higher or lower by powers of ten. It's the forward rate alone, in the high-pressure limit, so a small molecule at a reactor's pressure can be far slower, and a surface far faster. The rates aren't checked against measurements, and an error of 10 kJ/mol changes one 8-fold at 300 °C. The methods share their entropies, whose error can be tenfold too, and isn't in the spread.", "200 °C": {"log10_of_the_rate_per_s": {"ωB97M-V": -9.5, "PBE0-D3(BJ)": -8.4, "r²SCAN-D4": -7.8, "ωB97M(2)": -9.4, "CCSD(T)": -8.9}, "spread_across_methods_in_powers_of_ten": 1.6, "in_ωB97M-V": {"set_by": "the saddle", "ΔH_kJ_per_mol": 204, "log10_of_the_prefactor_of_exp(−ΔH/RT)_per_s": 13.1}}, "300 °C": {"log10_of_the_rate_per_s": {"ωB97M-V": -5.5, "PBE0-D3(BJ)": -4.6, "r²SCAN-D4": -4.1, "ωB97M(2)": -5.4, "CCSD(T)": -4.9}, "spread_across_methods_in_powers_of_ten": 1.3, "in_ωB97M-V": {"set_by": "the saddle", "ΔH_kJ_per_mol": 204, "log10_of_the_prefactor_of_exp(−ΔH/RT)_per_s": 13.1}}, "400 °C": {"log10_of_the_rate_per_s": {"ωB97M-V": -2.6, "PBE0-D3(BJ)": -1.9, "r²SCAN-D4": -1.5, "ωB97M(2)": -2.6, "CCSD(T)": -2.2}, "spread_across_methods_in_powers_of_ten": 1.1, "in_ωB97M-V": {"set_by": "the saddle", "ΔH_kJ_per_mol": 203, "log10_of_the_prefactor_of_exp(−ΔH/RT)_per_s": 13.1}}}, "species": [{"species": "SbH2(OH)", "name": "dihydrido(hydroxo)antimony", "formula": "H3OSb", "spin": "singlet", "starts_relaxed": {"by the learned potential": 24, "by DFT, until clearly higher": 4}, "in_PBE0-D3(BJ)": {"bonds_to_the_centre": [{"ligand": "H", "count": 2, "distances_Å": {"Sb–H": 1.722}, "bond_order": 0.95, "relaxed_force_constant_N_per_m": 215, "ligand's_intrinsic_charge_e": -0.13}, {"ligand": "OH", "count": 1, "distances_Å": {"Sb–O": 1.97}, "bond_order": 0.78, "relaxed_force_constant_N_per_m": 312, "ligand's_intrinsic_charge_e": -0.48}], "angles_degrees": {"H–Sb–H": [90], "H–Sb–O": [97]}, "centre's_charge_e": {"intrinsic": 0.73, "Bader": 1.33}, "dipole_moment_D": 1.4, "highest_filled_level_eV": -7.68, "orbital_gap_eV": 6.41, "zero_point_energy_kJ_per_mol": 69.9, "entropy_at_298_K_J_per_mol_K": 274, "strongest_harmonic_infrared_bands_[cm⁻¹,km/mol]": [[270, 92], [604, 125], [845, 39], [1916, 428], [3902, 69]], "atoms_Å": "Sb 0.000 0.000 0.000; H -0.934 -1.400 0.365; H -1.353 0.680 -0.821; O -0.278 0.923 1.717; H -1.193 0.901 2.002"}}, {"species": "SbH", "name": "antimony monohydride", "formula": "HSb", "spin": "triplet", "⟨S²⟩_in_ωB97M-V": 2.005, "spins_tried": ["singlet", "triplet"], "starts_relaxed": {"by the learned potential": 18, "by DFT, until clearly higher": 2}, "in_PBE0-D3(BJ)": {"bonds_to_the_centre": [{"ligand": "H", "count": 1, "distances_Å": {"Sb–H": 1.716}, "bond_order": 0.99, "relaxed_force_constant_N_per_m": 221, "ligand's_intrinsic_charge_e": -0.08}], "centre's_charge_e": {"intrinsic": 0.08, "Bader": 0.33}, "centre's_intrinsic_spin_population": 2.05, "dipole_moment_D": 0.19, "highest_filled_level_eV": -6.46, "orbital_gap_eV": 3.59, "zero_point_energy_kJ_per_mol": 11.6, "entropy_at_298_K_J_per_mol_K": 212, "strongest_harmonic_infrared_bands_[cm⁻¹,km/mol]": [[1936, 176]], "atoms_Å": "Sb 0.000 0.000 0.000; H -1.532 -0.690 0.351"}}, {"species": "H2O", "name": "water", "formula": "H2O", "smiles": "O", "spin": "singlet"}], "run_times": ["search over shapes, conformers and spins, with the learned potential OrbMol-v2, 3 runs (2 to 5 atoms): 10 to 22 s each on 4 vCPUs (AMD EPYC).", "PBE0-D3(BJ) relaxations and vibrations, in our DFT code, 3 runs (2 to 5 atoms): 7 to 72 s each on 4 vCPUs (AMD EPYC).", "single points in four functionals, with PBE0's charges and bond orders, in our DFT code, 4 runs (2 to 5 atoms): 13 to 73 s each on 4 vCPUs (AMD EPYC).", "PBE0 single points without and with spin–orbit coupling, in our DFT code, 4 runs (2 to 5 atoms): 3 to 9 s each on 4 vCPUs (AMD EPYC).", "CCSD(T) in a triple-zeta basis, and MP2 in a quadruple-zeta one, in our DFT code, 2 runs (5 atoms): 9 to 12 s each on 8 vCPUs (AMD EPYC).", "CCSD(T) in a triple-zeta basis, and MP2 in a quadruple-zeta one, in our DFT code, 2 runs (2 to 3 atoms): 3 to 8 s each on 4 vCPUs (AMD EPYC).", "search for the saddle point, with the learned potential OrbMol-v2 (5 atoms): 37 s on 4 vCPUs (AMD EPYC).", "PBE0-D3(BJ) saddle search and vibrations, in our DFT code (5 atoms): 104 s on 4 vCPUs (AMD EPYC)."]}